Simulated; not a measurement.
{"formula": "RbVO2(SeO4)·3H2O", "space_group": "P2_1", "property": "electric field gradients and quadrupole couplings", "method": {"name": "r²SCAN", "program": "dft", "known_error": "In our tests on 74 crystals, 83 quadrupole couplings of various elements lay typically 10% from the measured ones, and within 25% four times in five, though small ones can be far off."}, "notes": ["The gradients are for atoms at rest. Vzz is the tensor's principal value of largest size. A coupling is the size of eQVzz/h, for the isotope's tabulated quadrupole moment Q (Stone, IAEA, INDC(NDS)-0833, 2021). A site's number counts its element's sites in the structure's order.", "Our tests had no ²H. Where water or a CH₃, NH₃ or NH₄ group turns, a measured coupling is an average, and can be far smaller.", "The remaining notes are on the crystal's structure and ground state.", "In a chromate or an alkali metal's vanadate, the gap in r²SCAN can be too wide, as four were by 15 to 23% in our tests."], "caution": "Some of these results are doubtful; see the notes after them.", "values": {"sites": {"Rb": {"Vzz_1e21_V_per_m2": 3.04, "asymmetry": 0.82, "isotope": "87Rb", "quadrupole_coupling_size_MHz": 9.8, "highest_NQR_line_MHz": 5.42}, "V": {"Vzz_1e21_V_per_m2": -7.1, "asymmetry": 0.84, "Vzz_axis": "at 39° to its shortest bond (to O)", "isotope": "51V", "quadrupole_coupling_size_MHz": 8.92, "highest_NQR_line_MHz": 1.77}, "H1": {"Vzz_1e21_V_per_m2": 3.45, "asymmetry": 0.11, "isotope": "2H", "quadrupole_coupling_size_MHz": 0.238, "highest_NQR_line_MHz": 0.186}, "H2": {"Vzz_1e21_V_per_m2": 2.91, "asymmetry": 0.13, "isotope": "2H", "quadrupole_coupling_size_MHz": 0.201, "highest_NQR_line_MHz": 0.157}, "H3": {"Vzz_1e21_V_per_m2": 3.51, "asymmetry": 0.13, "isotope": "2H", "quadrupole_coupling_size_MHz": 0.242, "highest_NQR_line_MHz": 0.189}, "H4": {"Vzz_1e21_V_per_m2": 3.67, "asymmetry": 0.11, "isotope": "2H", "quadrupole_coupling_size_MHz": 0.254, "highest_NQR_line_MHz": 0.197}, "H5": {"Vzz_1e21_V_per_m2": 4.04, "asymmetry": 0.11, "isotope": "2H", "quadrupole_coupling_size_MHz": 0.279, "highest_NQR_line_MHz": 0.217}, "H6": {"Vzz_1e21_V_per_m2": 3.63, "asymmetry": 0.12, "isotope": "2H", "quadrupole_coupling_size_MHz": 0.251, "highest_NQR_line_MHz": 0.196}, "Se": {"Vzz_1e21_V_per_m2": -6.55, "asymmetry": 0.26}, "O1": {"Vzz_1e21_V_per_m2": 6.28, "asymmetry": 0.39, "isotope": "17O", "quadrupole_coupling_size_MHz": 3.88, "highest_NQR_line_MHz": 1.13}, "O2": {"Vzz_1e21_V_per_m2": -13.0, "asymmetry": 0.71, "isotope": "17O", "quadrupole_coupling_size_MHz": 8.07, "highest_NQR_line_MHz": 2.24}, "O3": {"Vzz_1e21_V_per_m2": 16.5, "asymmetry": 0.29, "isotope": "17O", "quadrupole_coupling_size_MHz": 10.2, "highest_NQR_line_MHz": 3.02}, "O4": {"Vzz_1e21_V_per_m2": 4.56, "asymmetry": 0.93, "isotope": "17O", "quadrupole_coupling_size_MHz": 2.82, "highest_NQR_line_MHz": 0.754}, "O5": {"Vzz_1e21_V_per_m2": -13.5, "asymmetry": 0.73, "isotope": "17O", "quadrupole_coupling_size_MHz": 8.38, "highest_NQR_line_MHz": 2.32}, "O6": {"Vzz_1e21_V_per_m2": -14.3, "asymmetry": 0.78, "isotope": "17O", "quadrupole_coupling_size_MHz": 8.86, "highest_NQR_line_MHz": 2.43}, "O7": {"Vzz_1e21_V_per_m2": 16.7, "asymmetry": 0.35, "isotope": "17O", "quadrupole_coupling_size_MHz": 10.3, "highest_NQR_line_MHz": 3.03}, "O8": {"Vzz_1e21_V_per_m2": 17.6, "asymmetry": 0.06, "isotope": "17O", "quadrupole_coupling_size_MHz": 10.9, "highest_NQR_line_MHz": 3.26}, "O9": {"Vzz_1e21_V_per_m2": 17.8, "asymmetry": 0.11, "isotope": "17O", "quadrupole_coupling_size_MHz": 11.0, "highest_NQR_line_MHz": 3.3}}}, "structure": {"cell": {"a": 6.376, "b": 9.924, "c": 6.855, "beta": 108.15}, "sites": [["Rb", "2a", 0.1795, 0.0012, 0.1766], ["V", "2a", 0.1239, 0.3469, 0.3886], ["H", "2a", 0.0258, 0.114, 0.6453], ["H", "2a", 0.1872, 0.6162, 0.2774], ["H", "2a", 0.2771, 0.5522, 0.6913], ["H", "2a", 0.3201, 0.4205, 0.8134], ["H", "2a", 0.3925, 0.6782, 0.0878], ["H", "2a", 0.4739, 0.203, 0.6876], ["Se", "2a", 0.4188, 0.8511, 0.7336], ["O", "2a", 0.047, 0.297, 0.1531], ["O", "2a", 0.066, 0.5594, 0.294], ["O", "2a", 0.1655, 0.8778, 0.5705], ["O", "2a", 0.1863, 0.2073, 0.5236], ["O", "2a", 0.2191, 0.4607, 0.6898], ["O", "2a", 0.3773, 0.7112, 0.2157], ["O", "2a", 0.4313, 0.401, 0.415], ["O", "2a", 0.4525, 0.6916, 0.7909], ["O", "2a", 0.4686, 0.9469, 0.9338]], "relaxed_in": "r²SCAN", "starting_structure": "a calculated one from the Materials Project"}, "ground_state": {"method": "r²SCAN", "program": "dft", "energy_above_hull_meV_per_atom": 1, "magnetic_order": "none"}, "notes_on_the_results": {"notes": ["By Löwdin's projections, V's d orbitals hold 3.23 electrons, and dxy + dx²−y² − (dxz + dyz)/2 − dz² is −0.26, with z along the axis of Vzz. These counts move charge from anions to cations, so they compare only between sites with like neighbours, and to about 0.03 electron. A positive imbalance makes Vzz more positive, but uneven p orbitals, which aren't counted, often outweigh it.", "Where the asymmetry is near 1, Vzz's sign and axis say little."]}, "run_times": {"this_property": ["r²SCAN single point with electric field gradients (36 atoms, 96 k-points): 24 s on 16 vCPUs (AMD EPYC).", "r²SCAN single point (36 atoms, 96 k-points): 30 s on 16 vCPUs (AMD EPYC).", "Together these used 14 vCPU-minutes."]}}